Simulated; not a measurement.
{"formula": "YAl11", "space_group": "I4_1/amd", "property": "optical response and colour of a metal", "method": {"name": "r²SCAN", "program": "dft", "known_error": "In our tests on 21 metals, its reflectance near 633 nm missed the measured one by 4 percentage points in the median, but by 19 to 28 in copper, TiN and AuAl₂, and in an earlier test by 38 in VN."}, "notes": ["The spectrum is that of independent particles, without local fields or spin–orbit coupling. The free electrons' damping isn't calculated, but taken as 0.1 eV. The transitions between bands are smeared by 0.1 eV, and their lifetimes, which would smooth peaks and dips, are left out.", "A reflectance is a flat surface's at normal incidence, and the colour is that of its mirror reflection in daylight. They and ε are means over polarisations. The film is free-standing and has that mean ε, and the sunlight is AM1.5G. The sphere is far smaller than the wavelength, and a value for a range is a mean over photon energy.", "The lowest plasmon is taken as the first energy at which ε₁ rises through zero with an ε₂ under 2, or under 5 if that zero is sharp. The strongest peak of energy loss can lie far higher. Over 8 eV ε₁ often grazes zero, so the plasmon can be many eV wide, and another zero could have counted. Its energy hasn't been tested against measurement."], "values": {"unscreened_plasma_energy_of_free_electrons_eV": 5.69, "least_unscreened_plasma_energy_over_polarisations_eV": 5.16, "polarisation_of_plasmon_and_onset": "along c", "lowest_plasmon_eV": 15.0, "interband_onset_eV": null, "reflectance_percent": {"450 nm": 84, "550 nm": 85, "633 nm": 86, "650 nm": 86}, "permittivity_at_633_nm": {"ε1": -44, "ε2": 27}, "interband_ε2": {"0.5 eV": 265, "0.75 eV": 163, "1 eV": 109, "1.25 eV": 74, "1.5 eV": 50, "2 eV": 25, "3 eV": 9.8, "5 eV": 2.9}, "plasmonic_quality_−ε1/ε2_at_633_nm": 1.6, "colour_CIELAB": {"L*": 94, "a*": 0, "b*": 1, "C*": 1}, "sunlight_absorbed_by_an_opaque_piece_percent": 14, "daylight_through_a_10_nm_film_percent": 10, "width_of_hyperbolic_range_eV": 0.0, "absorption_of_a_small_sphere_in_water_um2_per_um3": {"400 to 700 nm": 4.6, "700 to 1350 nm": 1.1}, "mean_interband_ε2_from_800_to_2500_nm": 120}, "structure": {"origin_choice": 2, "cell": {"a": 10.852, "c": 7.208}, "sites": [["Y", "4a", 0, 0.75, 0.125], ["Al", "4b", 0, 0.25, 0.375], ["Al", "8d", 0, 0, 0.5], ["Al", "32i", 0.1218, 0.0435, 0.179]], "relaxed_in": "r²SCAN", "starting_structure": "a calculated one from the Alexandria database"}, "ground_state": {"method": "r²SCAN", "program": "dft", "energy_above_hull_meV_per_atom": 97, "magnetic_order": "none"}, "notes_on_the_results": {"notes": ["The free electrons' plasma energy is 5.69 eV (5.2 across c and 6.6 along c). The plasmon is given for light polarised along c, where the crystal conducts best. With the transitions between bands, the lowest plasmon lies at 15.00 eV, where that polarisation's ε₁ rises through zero and ε₂, with the free electrons' part, is 0.05.", "For light polarised along c, the ε₂ of the transitions between bands is already over 1 at 0.3 eV, the lowest energy that is looked at, so no onset is given. A clear window, in which it stays under 1 just above the plasmon, is looked for only where the plasmon lies under 5 eV.", "The absorption of a small sphere of it in water has no strong, clear peak between 0.5 and 5 eV, but rises to 49 μm² per μm³ by 5 eV. The sphere's plasmon needs ε₁ near −3.5 and a small ε₂."]}, "run_times": {"this_property": ["r²SCAN single point with independent-particle optics (24 atoms, 160 k-points, 80-point k-mesh for the optics, 181 bands, k·p interpolation between the k-points): 37 s on 16 vCPUs (AMD EPYC)."]}}